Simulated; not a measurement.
{"formula": "C15H12Br2O", "space_group": "Cc", "property": "orbital make-up of the electronic states", "method": {"name": "r²SCAN+rVV10, with Löwdin's projections of the states", "program": "our DFT code", "known_error": "In our tests on 61 crystals, our DFT code and VASP agreed within 0.05 eV on a centre and 1 point on a share nine times in ten, but another choice of orbitals often changes a share by 10 to 60% of itself, and typically moves a centre by 0.1 eV, or by 0.3 for an early metal's d and 0.7 for a metal's p."}, "notes": ["Our DFT code projects the states on free atoms' orbitals, made orthogonal by Löwdin's method, and our own script averages over energy, so counts and shares are approximate.", "A shell's centre is the mean energy of the middle 80% of its filled states, over all its element's atoms, and its marks are the means around their 10% and 90% points. Its count includes its share of the bonds, so a formally empty shell has one too.", "What a shell has below the lowest energy that is counted, as in the 2s bands of N, O and F, is left out, so its count can be short.", "Energies are from the valence-band top, and states are counted down to −12 eV. A shell may have gaps between its marks, so its centre is a mean and needn't be a level. Weight in a distant band can pull a mark far out, and the centre too.", "The shares of the highest filled and the lowest empty state are means over any states that are degenerate with them. Those within 0.3 eV can differ, since a flatter band nearby can outweigh that state.", "The rest of the states lies in shells that aren't named, such as most elements' outer s, or in no orbital, as between the atoms.", "These states are calculated without spin–orbit coupling, which would split Br 4p.", "The remaining notes are on the crystal's structure and ground state.", "In a crystal of molecules, the gap in r²SCAN+rVV10 was typically 35 to 45% narrower than by G₀W₀ in our tests."], "structure": {"cell": {"a": 20.35, "b": 7.214, "c": 10.198, "beta": 117.09}, "sites": [["C", "4a", 0, 0.0083, 0], ["C", "4a", 0.0378, 0.1543, 0.4706], ["C", "4a", 0.1014, 0.2735, 0.7318], ["C", "4a", 0.1022, 0.2376, 0.5979], ["C", "4a", 0.1624, 0.3536, 0.8469], ["C", "4a", 0.1646, 0.2829, 0.5814], ["C", "4a", 0.2246, 0.3994, 0.8296], ["C", "4a", 0.2257, 0.3632, 0.6968], ["C", "4a", 0.2641, 0.0905, 0.3525], ["C", "4a", 0.2688, 0.1262, 0.2226], ["C", "4a", 0.3185, 0.1559, 0.4862], ["C", "4a", 0.328, 0.2247, 0.2269], ["C", "4a", 0.3772, 0.2584, 0.4909], ["C", "4a", 0.3824, 0.2933, 0.3611], ["C", "4a", 0.4437, 0.3997, 0.3586], ["H", "4a", 0.05, 0.1247, 0.3793], ["H", "4a", 0.0528, 0.2411, 0.7456], ["H", "4a", 0.1613, 0.3807, 0.9504], ["H", "4a", 0.1651, 0.2557, 0.477], ["H", "4a", 0.2178, 0.0112, 0.348], ["H", "4a", 0.2259, 0.0763, 0.1186], ["H", "4a", 0.272, 0.4632, 0.9191], ["H", "4a", 0.2741, 0.3972, 0.6833], ["H", "4a", 0.3156, 0.1272, 0.5877], ["H", "4a", 0.3334, 0.2506, 0.1276], ["H", "4a", 0.4189, 0.3076, 0.5963], ["H", "4a", 0.4785, 0.4749, 0.0769], ["O", "4a", 0.4505, 0.4151, 0.2462], ["Br", "4a", 0.0731, 0.2092, 0.1006], ["Br", "4a", 0.4567, 0.1548, 0.8862]], "relaxed_in": "r²SCAN+rVV10", "starting_structure": "a measured one from the Crystallography Open Database"}, "values": {"filled_shells": {"C 2p": {"electrons_per_atom": 2.8, "centre_eV": -4.21, "lower_mark_eV": -8.9, "upper_mark_eV": -0.4}, "H 1s": {"electrons_per_atom": 0.7, "centre_eV": -5.15, "lower_mark_eV": -9.2, "upper_mark_eV": -2.4}, "O 2p": {"electrons_per_atom": 4.6, "centre_eV": -3.12, "lower_mark_eV": -6.6, "upper_mark_eV": -0.3}, "Br 4p": {"electrons_per_atom": 5.1, "centre_eV": -1.37, "lower_mark_eV": -4.4, "upper_mark_eV": -0.3}}, "shares_within_0.3_eV_of_the_valence_band_top_percent": {"C 2p": 60, "Br 4p": 21, "O 2p": 16, "H 1s": 1, "the rest": 1}, "shares_within_0.3_eV_of_the_conduction_band_bottom_percent": {"C 2p": 63, "O 2p": 19, "Br 4p": 12, "H 1s": 1, "the rest": 5}, "shares_of_the_highest_filled_state_percent": {"C 2p": 80, "Br 4p": 19, "the rest": 1}, "shares_of_the_lowest_empty_state_percent": {"C 2p": 64, "O 2p": 19, "Br 4p": 11, "the rest": 5}}, "ground_state": {"method": "r²SCAN+rVV10", "program": "our DFT code", "energy_above_hull_meV_per_atom": 183, "magnetic_order": "none"}, "run_times": {"this_property": ["Our DFT code, r²SCAN+rVV10 single point with density of states (60 atoms, 48 k-points, 486-point k-mesh for the density of states): 3.5 min on 16 vCPUs (AMD EPYC)."]}}